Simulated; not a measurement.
{"formula": "Ag4SiO4", "space_group": "P4_2/n", "property": "surface energy and band edges", "of": {"face": "(1 0 0)", "termination": "Ag (out of AgO), with O (out of AgO) at 1.13 Å, Ag at 1.57 Å, O at 1.93 Å, Si at 2.40 Å, O at 2.86 Å, Ag at 3.22 Å, AgO at 3.68 Å, AgO at 4.82 Å and Ag at 5.28 Å beneath it as cut"}, "method": {"name": "r²SCAN on a slab, with HSE06 for the band edges that are marked so", "program": "dft", "known_error": "In our tests on ten faces, ionisation energies were on average 0.4 eV off in HSE06 and 0.8 in r²SCAN, and up to 1.1 and 1.7 too low (MgO), and seven faces' affinities 0.3 and 0.4 eV off on average, and up to 0.9 and 1.2; the surface energy is untested."}, "notes": ["The cut isn't flat, but goes round some atoms.", "The slab is bare and stoichiometric. A learned potential (PET-OMat) chose its cut and starting positions, from which r²SCAN relaxed it, with its middle held. A reconstruction may have been missed.", "The remaining notes are on the crystal's structure and ground state.", "r²SCAN puts Cu's and Ag's filled d levels too high, so such a compound's gap is typically 0.8 to 1.5 eV too narrow, and can close."], "values": {"surface_energy_J_per_m2": 0.88, "ionisation_energy_eV": 5.31, "electron_affinity_eV": 4.34, "ionisation_energy_hse06_eV": 5.86, "electron_affinity_hse06_eV": 4.01, "gap_at_face_eV": 0.97, "tensile_surface_stress_averaged_over_directions_N_per_m": -0.1, "outer_atoms_move_out_from_slab_middle_A": {"Ag": -0.8}}, "structure": {"origin_choice": 2, "cell": {"a": 7.415, "c": 4.758}, "sites": [["Ag", "8g", 0.0733, 0.6389, 0.208], ["Si", "2a", 0.25, 0.25, 0.25], ["O", "8g", 0.0794, 0.1871, 0.0549]], "relaxed_in": "r²SCAN", "starting_structure": "a measured one from the Crystallography Open Database", "slab": {"atoms": 54, "thickness_A": 22.2, "surface_cell": {"a": 4.76, "b": 7.41, "gamma": 90.0}}}, "ground_state": {"method": "r²SCAN", "program": "dft", "energy_above_hull_meV_per_atom": 0, "magnetic_order": "none"}, "notes_on_the_results": {"notes": ["The cut breaks 11.3 Ag–O (2.15 Å) bonds per nm², besides 11.3 Ag–Ag (3.06 to 3.10 Å) contacts, for the two new faces together."]}, "run_times": {"this_property": ["The learned potential PET-OMat, first guess at the structure, which DFT may not use (18 atoms): 10 s on 4 vCPUs (Intel Xeon).", "The learned potential PET-OMat, screening and relaxations of candidate slabs, 3 runs (at most 128 atoms): from 1.7 min (1 face) to 20 min (14 faces) on 16 vCPUs, summing to 26 min.", "r²SCAN relaxation in a fixed cell, 6 runs (cell with vacuum): from 24 s (36 atoms, 15 k-points, 6 steps) to 1.8 min (90 atoms, 9 k-points, 8 steps) on 16 vCPUs (AMD EPYC), summing to 4.7 min.", "r²SCAN single point, 8 runs (cell with vacuum): from 14 s (36 atoms, 12 k-points) to 1.7 min (90 atoms, 16 k-points) on 16 vCPUs (AMD EPYC), summing to 4.5 min.", "r²SCAN single point, 4 runs: from 23 s (18 atoms, 120 k-points) to 47 s (18 atoms, 160 k-points) on 4 vCPUs (AMD EPYC), summing to 2.1 min.", "r²SCAN single point with band energies, 3 runs (cell with vacuum): from 48 s (54 atoms, 18 k-points, bands at 18 k-points) to 2.1 min (90 atoms, 16 k-points, bands at 20 k-points) on 16 vCPUs (AMD EPYC), summing to 3.9 min.", "r²SCAN single point with band energies, 2 runs (18 atoms, bands at 1 k-point): 10 s (54 k-points) and 13 s (64 k-points) on 4 vCPUs (AMD EPYC).", "HSE06 single point with band energies (18 atoms, 54 k-points, bands at 2 k-points): 25 s on 16 vCPUs (AMD EPYC).", "HSE06 single point, 3 runs (cell with vacuum): from 68 s (36 atoms, 8 k-points) to 87 s (54 atoms, 4 k-points) on 16 vCPUs (AMD EPYC), summing to 4.0 min.", "Together these used 12 vCPU-hours.", "These runs were for 3 cuts of its faces together."]}}